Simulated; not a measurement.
{"formula": "Na3Tl2NiO6", "space_group": "C2/m", "property": "refractive index and optical absorption", "method": {"name": "r²SCAN+U by independent particles, moved to HSE06's gap, without excitons, local fields, phonons or spin–orbit coupling", "program": "dft", "known_error": "We have no test on magnets, and in our tests on 54 other crystals with direct gaps over 1.2 eV, it missed the refractive index measured below the gap by 3% on average."}, "notes": ["The onsets share the error of HSE06's gap. In our tests on 44 magnetic insulators of 3d metals, HSE06 missed the measured gap, mostly an edge of absorption, by 0.7 eV on average, and was usually too wide.", "The remaining notes are on the crystal's structure and ground state.", "In our tests on oxides, the gap in r²SCAN with a U missed measured ones by 0.5 eV on average, and was about as often too wide as too narrow.", "r²SCAN+U can choose the wrong magnetic order, or give one to a crystal that really has none."], "caution": "Some of these results are doubtful; see the notes after them.", "structure": {"cell": {"a": 5.571, "b": 9.819, "c": 5.68, "beta": 108.54}, "sites": [["Na", "2a", 0, 0, 0], ["Na", "4g", 0, 0.3373, 0], ["Tl", "4h", 0, 0.1689, 0.5], ["Ni", "2d", 0, 0.5, 0.5], ["O", "4i", 0.2837, 0, 0.7007], ["O", "8j", 0.2291, 0.3477, 0.7196]], "relaxed_in": "r²SCAN+U (U = 2.4 eV on Ni)", "starting_structure": "a calculated one from the Alexandria database"}, "values": {"refractive_index_at_long_wavelengths": 2.19, "electronic_permittivity": 4.8, "refractive_index_at_589_nm": 2.39, "refractive_index_at_589_nm_by_polarisation": {"nearly perpendicular to the ab plane": 2.16, "at 4° from b": 2.37, "at 11° from a": 2.63}, "birefringence_at_long_wavelengths": 0.324, "birefringence_at_589_nm": 0.47, "abbe_number": null, "onset_of_direct_absorption_at_1_per_μm_eV": 2.22, "onset_above_band_gap_eV": 0.11, "onset_of_direct_absorption_at_10_per_μm_eV": 2.67, "direct_absorption_at_589_nm_per_μm": 0, "efficiency_of_an_ideal_solar_cell_0.5_μm_thick_by_direct_absorption_percent": 13.9}, "ground_state": {"method": "r²SCAN+U", "program": "dft", "energy_above_hull_meV_per_atom": 51, "magnetic_order": "antiferromagnetic"}, "notes_on_the_results": {"notes": ["Every transition is moved up by 1.34 eV, which makes the least direct gap 2.20 eV, as in HSE06. The band gap in HSE06 is 2.11 eV, and without phonons nothing is absorbed between the two.", "The transition across r²SCAN+U's least direct gap is weak: its Kane energy 2|p|²/m is 0.01 eV, as a mean over polarisations. The first transition at that point whose mean Kane energy is 1 eV or more lies 2.80 eV higher.", "Some polarisation reaches 1 per μm at 2.20 eV, and at 2.61 eV all of them do, a spread of 0.41 eV. The first polarisation lies at 38° from a and the last nearly perpendicular to the ab plane, 87° apart. In between, the strongest absorption falls back to 0.01 per μm, at 2.48 eV.", "Up to 9 eV, the mean ε₂, smoothed by 0.1 eV, has peaks of 3.4 at 3.6 eV, 4.6 at 4.8 eV and 3.6 at 7.2 eV.", "The mean index rises by 0.2763 from 656 to 486 nm, for an Abbe number of 5.1, which doesn't count, since the crystal absorbs at or near those wavelengths.", "Sunlight (AM1.5G) offers 12.3 mA/cm² above the band gap of 2.11 eV, of which a film 500 nm thick on a mirror, with no reflection at its front, absorbs 8.4 by direct transitions. With only the radiative loss of a perfect absorber with that gap, a film's efficiency would be 13.9%. That is as uncertain as the absorption near the edge.", "The shift exceeds the gap that it corrects, so the strength of the absorption near the edge is uncertain. Where that absorption is strong, the index is uncertain too, even at long wavelengths. In a magnet one shift for all transitions is crude, and those within an ion's own shell, which colour many such crystals, are missing. If p, d or f levels of Tl form a band edge, spin–orbit coupling mixes them, which can brighten a weak or forbidden transition, though not one that parity forbids, and can shrink the spread between polarisations."]}, "run_times": {"this_property": ["HSE06 single point with band energies (24 atoms, 30 k-points, bands at 8 k-points, spin-polarised): 39 s on 16 vCPUs (AMD EPYC).", "r²SCAN+U single point with independent-particle optics (24 atoms, 144 k-points, 72-point k-mesh for the optics, 184 bands, k·p interpolation between the k-points, spin-polarised): 3.6 min on 16 vCPUs (Intel Xeon).", "r²SCAN+U single point with independent-particle optics (24 atoms, 144 k-points, 1 k-point for the optics, 41 empty bands, spin-polarised): 3.4 min on 16 vCPUs (Intel Xeon).", "Together these used 2.0 vCPU-hours."]}}